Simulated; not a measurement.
{"formula": "YIn(PO4)2", "space_group": "I-4m2", "property": "dielectric response", "method": {"name": "r²SCAN perturbation theory, at 0 K", "program": "dft", "known_error": "In our tests against measurements, in r²SCAN, electronic permittivities of main-group and closed-shell compounds were typically 4% too high (65 crystals), and static ones under 20 were 4% off (85, mostly measured at room temperature)."}, "notes": ["The indices and the reflectance, at normal incidence, hold well below the gap and above the vibrations, and the polarisability is by Clausius and Mossotti's relation. A single permittivity is a mean over directions, and the single index and the reflectance follow from the mean electronic permittivity. The principal indices are listed lowest first, and the birefringence is their spread.", "Tensors have x along a and y in the plane of a and b, and a Born tensor is that of the atom at its site's listed position, with a row for each direction of the field. An element's sites are numbered in the structure's order.", "The listed frequencies are harmonic, at Γ and transverse, with each degenerate set given once. Stability away from Γ wasn't calculated.", "The static permittivity is for a cell that keeps its shape, so it leaves out any part from a piezoelectric strain.", "The remaining notes are on the crystal's structure and ground state.", "The gap in r²SCAN is typically 20 to 30% too narrow, by our tests."], "values": {"static_permittivity": 9.26, "electronic_permittivity": 3.21, "ionic_permittivity": 6.06, "refractive_index": 1.79, "principal_refractive_indices": [1.761, 1.761, 1.851], "birefringence": 0.09, "reflectance_below_the_gap": 0.08, "electronic_polarisability_Å3_per_formula_unit": 14.0, "static_permittivity_tensor": [[8.99, 0, 0], [0, 8.99, 0], [0, 0, 9.82]], "electronic_permittivity_tensor": [[3.1, 0, 0], [0, 3.1, 0], [0, 0, 3.42]], "born_charges_e": [{"site": "Y", "mean": 3.88, "tensor": [[3.75, 0, 0], [0, 3.75, 0], [0, 0, 4.14]]}, {"site": "In", "mean": 3.78, "tensor": [[3.67, 0, 0], [0, 3.67, 0], [0, 0, 4.01]]}, {"site": "P1", "mean": 3.63, "tensor": [[3.31, 0, 0], [0, 3.31, 0], [0, 0, 4.28]]}, {"site": "P2", "mean": 3.72, "tensor": [[3.33, 0, 0], [0, 3.33, 0], [0, 0, 4.51]]}, {"site": "O1", "mean": -1.87, "tensor": [[-2.43, 0, -0.61], [0, -1.03, 0], [-0.4, 0, -2.16]]}, {"site": "O2", "mean": -1.88, "tensor": [[-2.5, 0, -0.55], [0, -1.07, 0], [-0.57, 0, -2.07]]}], "infrared_active_frequencies_cm-1": [149, 158, 164, 210, 278, 279, 342, 343, 503, 567, 620, 663, 974, 1019, 1031, 1074], "permittivity_that_each_adds": [0.45, 0.23, 0.77, 1.64, 0.3, 1.14, 0.38, 0.09, 0.14, 0.0, 0.11, 0.02, 0.53, 0.0, 0.11, 0.14], "other_optical_frequencies_cm-1": [109, 231, 312, 405, 482, 549, 964, 1007], "highest_polar_longitudinal_frequency_cm-1": 1186}, "structure": {"cell": {"a": 6.817, "c": 5.949}, "sites": [["Y", "2a", 0, 0, 0], ["In", "2c", 0, 0.5, 0.25], ["P", "2b", 0, 0, 0.5], ["P", "2d", 0, 0.5, 0.75], ["O", "8i", 0.1774, 0, 0.6614], ["O", "8i", 0.3258, 0, 0.085]], "relaxed_in": "r²SCAN", "starting_structure": "a calculated one, made by putting other elements into a structure from the Materials Project or the Crystallography Open Database and relaxing it with the learned potential PET-OMat"}, "ground_state": {"method": "r²SCAN", "program": "dft", "energy_above_hull_meV_per_atom": 28, "magnetic_order": "none"}, "notes_on_the_results": {"notes": ["Of the 6.06 that the ions add to the mean permittivity, 1.64 comes from the vibration at 210 cm⁻¹ (kinetic energy 54% O, 29% Y and 12% P), 1.14 from that at 279 cm⁻¹ (53% O, 18% Y, 15% In and 14% P) and 0.77 from that at 164 cm⁻¹ (81% O and 14% In). The lowest vibration that adds 0.1 or more is at 149 cm⁻¹ (49% In, 19% O, 19% Y and 13% P), and adds 0.45. The polar vibrations' mean frequency, weighted by what each adds and taken over inverse squares, is 225 cm⁻¹.", "The lowest optical vibration's kinetic energy is 100% O, and the highest one's 59% O and 41% P."]}, "run_times": {"this_property": ["r²SCAN DFPT Γ-point phonons, permittivity and Born charges with their ground state (12 atoms, 4×4×4 k-mesh, further k-points of its own for the field's response): 13 s on 16 vCPUs (AMD EPYC)."]}}